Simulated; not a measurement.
{"formula": "Zr2OsPdSb2", "space_group": "I-42d", "property": "Mössbauer parameters", "of": {"nucleus": "121Sb"}, "method": {"name": "r²SCAN", "program": "dft", "known_error": "In our tests its isomer shifts missed 16 measured ones by 0.5 mm/s on average, and its quadrupole couplings missed 83 measured ones of various elements, three of them Sb's, by 10% in the median."}, "notes": ["The parameters are for atoms at rest. Velocities are for the γ ray of 37.13 keV. The coupling is eQVzz, for the ground level's tabulated quadrupole moment Q of −543 mb (Stone, IAEA, INDC(NDS)-0833, 2021).", "The isomer shift is against InSb, from the density at the nucleus by a straight line that is fitted to the measured shifts of 16 sites. In our tests that line put InSb itself at +0.47 mm/s, and not at zero. How well it ranks similar crystals hasn't been tested.", "Spin–orbit coupling is left out, which can move the gradients at and beside Os and Sb. In our tests it moved some heavy elements' by next to nothing, and Bi's in Bi₂Se₃ by over half.", "Where the asymmetry is near 1, the signs and Vzz's axis say little."], "caution": "The crystal's structure or ground state is in some doubt; see the notes after the results.", "structure": {"cell": {"a": 6.352, "c": 12.684}, "sites": [["Zr", "8d", 0.2471, 0.25, 0.125], ["Os", "4a", 0, 0, 0], ["Pd", "4b", 0, 0, 0.5], ["Sb", "8d", 0.7566, 0.25, 0.125]], "relaxed_in": "r²SCAN", "starting_structure": "a calculated one from the Open Quantum Materials Database"}, "values": {"sites": {"Sb": {"isomer_shift_mm_per_s": 2.51, "quadrupole_coupling_mm_per_s": 1.24, "Vzz_1e21_V_per_m2": -2.82, "asymmetry": 0.86, "Vzz_axis": "at 35° to its shortest bond (to Os)"}}}, "ground_state": {"method": "r²SCAN", "program": "dft", "energy_above_hull_meV_per_atom": 0, "magnetic_order": "none"}, "notes_on_the_results": {"notes": ["By Löwdin's projections, Sb's valence shell holds 1.52 s and 3.68 p electrons, of which the p orbital along the axis of Vzz holds 1.21 electrons, and the two across it 1.23 each on average. These counts move charge from anions to cations, so they compare only between sites with like neighbours, and to about 0.03 electron. In our tests an imbalance of under 0.2 electron followed the gradient poorly. In a few test crystals an s electron was worth about −19 mm/s of shift, and a p electron +1.", "The remaining notes are on the crystal's structure and ground state.", "Without spin–orbit coupling, a narrow gap in r²SCAN of a compound of Sb, Te, Hg or Tl can be too wide as well as too narrow."]}, "run_times": {"this_property": ["r²SCAN single point with electric field gradients (12 atoms, 147 k-points): 30 s on 4 vCPUs (Intel Xeon).", "r²SCAN single point (12 atoms, 147 k-points): 24 s on 4 vCPUs (Intel Xeon).", "Together these used 3.6 vCPU-minutes."]}}